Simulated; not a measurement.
{"material": "Fe(110) on Ni₂Si(100) (Co₂Si structure)", "family": "metal films on silicides and a germanide", "design": {"metal": "Fe(110)", "substrate": "Ni2Si(100)"}, "interface": "Fe(110) on Ni₂Si(100) (Co₂Si structure)", "metal_structure": "bcc", "model": "A clean film on a clean face, at 0 K. It is strained to a common cell with at least six of its atoms to a layer, and never to a smaller one or a multiple of that, even where the two lattices match, so it usually meets the face at many different sites. The work of adhesion is the work to part them, or twice the metal's surface energy if that is less. The contact angle follows from it by the Young–Dupré equation.", "method": "r²SCAN+rVV10 with PAW at 450 eV, in the DFT code. The learned potential PET-MAD searched for the face's reconstruction and the film's placing, and DFT relaxed the lowest that it found, with the ceramic's lower half held and the film's outer layers rigid. There is no dipole correction. Each material's crystal and surface energy, and an insulator's band edges, were calculated once beforehand, and aren't among this design's timed runs.", "check_against_measurements": {"summary": "No measurement of wetting was found for these crystals, so the values are unchecked. On insulating oxides and halides, the same method's changes were 0.73 J/m² off, against 0.84 for predicting none.", "properties": {}}, "warnings": ["PET-MAD has no spin and distorts iron films, so this placing is little better than random. A defect left in the film can lower the work by about 0.25 J/m².", "The pair was screened for reactions by a potential with no spin, which can miss this metal's."], "work_of_adhesion_J_per_m2": 4.13, "work_to_part_J_per_m2": 4.13, "work_to_part_before_sides_relax_J_per_m2": 4.87, "work_to_part_by_PET_MAD_J_per_m2": 4.37, "given_back_as_sides_relax_J_per_m2": {"film": 0.08, "ceramic": 0.65}, "contact_angle_degrees": 63, "metal_surface_energy_J_per_m2": 2.84, "ceramic_surface_energy_mean_of_both_faces_J_per_m2": 2.29, "first_layer_above_highest_ceramic_atom_angstrom": 1.84, "first_layer_to_nearest_ceramic_atom": {"Fe–Ni": {"least_angstrom": 2.32, "mean_angstrom": 2.5, "film_atoms": 9, "film_atoms_near_the_least": 7, "near_means_within_angstrom": 0.35}, "Fe–Si": {"least_angstrom": 2.41, "mean_angstrom": 2.54, "film_atoms": 9, "film_atoms_near_the_least": 8, "near_means_within_angstrom": 0.35}}, "in_the_top_angstrom_of_a_cell_of_the_bare_face": "2 Ni and 2 Si", "area_angstrom2": 51.7, "film_principal_strains": [0.0006, -0.0041], "angle_as_laid_between_film_shortest_in_plane_bond_and_face_shortest_repeat_degrees": 0.0, "k_mesh": [4, 4, 1], "crystals": ["Ni₂Si is indexed in Pnma, with a = 4.908 Å, b = 3.693 Å, c = 6.997 Å, as DFT relaxed it. It started from the Crystallography Open Database's entry 2310985, which PET-MAD relaxed first."], "structure_relaxed_by_PET_MAD": {"cell_angstrom": [[0.0, 6.997, 0.0], [-7.386, 0.0, 0.0], [0.0, 0.0, 27.243]], "elements": ["Ni", "Ni", "Ni", "Ni", "Si", "Si", "Si", "Si", "Ni", "Ni", "Ni", "Ni", "Ni", "Ni", "Ni", "Ni", "Si", "Si", "Si", "Si", "Ni", "Ni", "Ni", "Ni", "Ni", "Ni", "Ni", "Ni", "Si", "Si", "Si", "Si", "Ni", "Ni", "Ni", "Ni", "Ni", "Ni", "Ni", "Ni", "Si", "Si", "Si", "Si", "Ni", "Ni", "Ni", "Ni", "Fe", "Fe", "Fe", "Fe", "Fe", "Fe", "Fe", "Fe", "Fe", "Fe", "Fe", "Fe", "Fe", "Fe", "Fe", "Fe", "Fe", "Fe", "Fe", "Fe", "Fe", "Fe", "Fe", "Fe", "Fe", "Fe", "Fe", "Fe", "Fe", "Fe", "Fe", "Fe", "Fe", "Fe", "Fe", "Fe"], "positions_angstrom": [[-2.773, 2.156, 5.5], [-6.466, 2.156, 5.5], [-2.772, 6.636, 6.156], [-6.466, 6.636, 6.156], [-2.772, 4.346, 6.143], [-6.465, 4.346, 6.143], [-0.926, 0.926, 6.118], [-4.619, 0.926, 6.118], [-0.926, 3.131, 6.807], [-4.619, 3.131, 6.807], [-0.926, 5.539, 7.31], [-4.619, 5.539, 7.31], [-2.772, 1.484, 7.817], [-6.465, 1.484, 7.817], [-2.771, 3.96, 8.434], [-6.464, 3.96, 8.434], [-2.772, 6.26, 8.528], [-6.465, 6.26, 8.528], [-0.924, 2.696, 9.004], [-4.617, 2.696, 9.004], [-0.925, 0.438, 9.233], [-4.618, 0.438, 9.233], [-0.923, 4.945, 9.813], [-4.616, 4.945, 9.813], [-2.772, 2.207, 10.337], [-6.465, 2.154, 10.356], [-2.771, 6.579, 10.818], [-6.465, 6.663, 10.726], [-2.772, 4.343, 11.349], [-6.463, 4.338, 11.072], [-0.898, 0.885, 11.482], [-4.641, 0.888, 11.48], [-0.965, 3.103, 12.055], [-4.581, 3.105, 12.054], [-0.789, 5.667, 12.156], [-4.76, 5.674, 12.159], [-2.77, 1.387, 12.638], [-6.462, 1.424, 12.86], [-2.779, 2.915, 14.396], [-6.466, 4.056, 13.31], [-2.771, 6.118, 13.326], [-6.457, 6.158, 14.083], [-0.488, 2.64, 14.443], [-5.065, 2.642, 14.451], [-1.001, 0.375, 14.022], [-4.533, 0.38, 14.029], [-1.169, 4.845, 14.343], [-4.372, 4.841, 14.337], [-3.913, 8.398, 16.088], [-2.767, 6.255, 15.809], [-1.609, 10.814, 16.383], [-6.456, 8.295, 15.794], [-5.203, 6.234, 16.124], [-4.018, 10.82, 16.394], [-1.578, 8.386, 16.096], [-7.718, 6.252, 16.119], [-6.51, 10.94, 16.039], [-2.703, 9.353, 17.88], [-1.578, 7.012, 17.913], [-0.41, 4.861, 17.927], [-5.242, 9.366, 17.719], [-3.988, 7.024, 17.908], [-2.893, 4.923, 17.927], [-7.6, 9.37, 17.722], [-6.462, 7.116, 17.9], [-5.423, 4.852, 17.945], [-3.633, 8.614, 19.724], [-2.812, 6.282, 19.724], [-1.991, 10.946, 19.724], [-6.095, 8.614, 19.724], [-5.274, 6.282, 19.724], [-4.453, 10.946, 19.724], [-1.171, 8.614, 19.724], [-7.736, 6.282, 19.724], [-6.916, 10.946, 19.724], [-2.812, 9.78, 21.743], [-1.991, 7.448, 21.743], [-1.17, 5.115, 21.743], [-5.274, 9.78, 21.743], [-4.453, 7.448, 21.743], [-3.633, 5.115, 21.743], [-7.736, 9.78, 21.743], [-6.916, 7.448, 21.743], [-6.095, 5.115, 21.743]]}, "structure_relaxed_by_DFT": {"cell_angstrom": [[0.0, 6.997, 0.0], [-7.386, 0.0, 0.0], [0.0, 0.0, 27.243]], "elements": ["Ni", "Ni", "Ni", "Ni", "Si", "Si", "Si", "Si", "Ni", "Ni", "Ni", "Ni", "Ni", "Ni", "Ni", "Ni", "Si", "Si", "Si", "Si", "Ni", "Ni", "Ni", "Ni", "Ni", "Ni", "Ni", "Ni", "Si", "Si", "Si", "Si", "Ni", "Ni", "Ni", "Ni", "Ni", "Ni", "Ni", "Ni", "Si", "Si", "Si", "Si", "Ni", "Ni", "Ni", "Ni", "Fe", "Fe", "Fe", "Fe", "Fe", "Fe", "Fe", "Fe", "Fe", "Fe", "Fe", "Fe", "Fe", "Fe", "Fe", "Fe", "Fe", "Fe", "Fe", "Fe", "Fe", "Fe", "Fe", "Fe", "Fe", "Fe", "Fe", "Fe", "Fe", "Fe", "Fe", "Fe", "Fe", "Fe", "Fe", "Fe"], "positions_angstrom": [[-2.773, 2.156, 5.5], [-6.466, 2.156, 5.5], [-2.772, 6.636, 6.156], [-6.466, 6.636, 6.156], [-2.772, 4.346, 6.143], [-6.465, 4.346, 6.143], [-0.926, 0.926, 6.118], [-4.619, 0.926, 6.118], [-0.926, 3.131, 6.807], [-4.619, 3.131, 6.807], [-0.926, 5.539, 7.31], [-4.619, 5.539, 7.31], [-2.772, 1.484, 7.817], [-6.465, 1.484, 7.817], [-2.771, 3.96, 8.434], [-6.464, 3.96, 8.434], [-2.772, 6.26, 8.528], [-6.465, 6.26, 8.528], [-0.924, 2.696, 9.004], [-4.617, 2.696, 9.004], [-0.925, 0.438, 9.233], [-4.618, 0.438, 9.233], [-0.923, 4.945, 9.813], [-4.616, 4.945, 9.813], [-2.77, 2.221, 10.344], [-6.462, 2.193, 10.352], [-2.769, 6.583, 10.801], [-6.462, 6.667, 10.722], [-2.768, 4.373, 11.327], [-6.463, 4.378, 11.088], [-0.902, 0.906, 11.442], [-4.629, 0.903, 11.452], [-0.955, 3.137, 11.969], [-4.581, 3.133, 11.959], [-0.791, 5.71, 12.177], [-4.746, 5.709, 12.167], [-2.759, 1.342, 12.644], [-6.465, 1.33, 12.816], [-2.78, 2.905, 14.317], [-6.452, 4.047, 13.304], [-2.76, 6.126, 13.367], [-6.458, 6.166, 14.069], [-0.518, 2.576, 14.26], [-5.019, 2.578, 14.261], [-1.01, 0.352, 14.149], [-4.522, 0.351, 14.134], [-1.15, 4.824, 14.358], [-4.353, 4.825, 14.33], [-3.629, 8.396, 16.179], [-2.771, 6.098, 16.043], [-1.904, 10.783, 16.332], [-6.153, 8.344, 16.042], [-5.224, 6.059, 16.243], [-4.36, 10.689, 16.35], [-1.201, 8.458, 16.283], [-7.696, 6.106, 16.261], [-6.785, 10.781, 16.093], [-2.777, 9.555, 18.254], [-1.944, 7.227, 18.209], [-1.092, 4.921, 18.26], [-5.251, 9.537, 18.228], [-4.396, 7.238, 18.219], [-3.556, 4.926, 18.233], [-7.681, 9.586, 18.224], [-6.85, 7.258, 18.218], [-6.034, 4.892, 18.229], [-3.571, 8.402, 20.244], [-2.75, 6.07, 20.244], [-1.929, 10.734, 20.244], [-6.033, 8.402, 20.244], [-5.212, 6.07, 20.244], [-4.391, 10.734, 20.244], [-1.109, 8.402, 20.244], [-7.674, 6.07, 20.244], [-6.854, 10.734, 20.244], [-2.75, 9.568, 22.263], [-1.929, 7.236, 22.263], [-1.108, 4.904, 22.263], [-5.212, 9.568, 22.263], [-4.391, 7.236, 22.263], [-3.571, 4.904, 22.263], [-7.674, 9.568, 22.263], [-6.854, 7.236, 22.263], [-6.033, 4.904, 22.263]]}, "run_times": ["search of a film's placings with PET-MAD (84 atoms): 69 s on 16 vCPUs (Intel Xeon).", "r²SCAN+rVV10 relaxation of a slab (84 atoms): 5,095 s on 16 vCPUs (Intel Xeon).", "r²SCAN+rVV10 relaxation of a slab, 7 runs (36 to 84 atoms): 59 to 1,410 s each on 16 vCPUs (AMD EPYC, Intel Xeon)."]}